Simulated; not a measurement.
{"formula": "FrRbAu4P2", "space_group": "I-4m2", "property": "electric field gradients and quadrupole couplings", "method": {"name": "r²SCAN+rVV10", "program": "dft", "known_error": "These runs use's own PAW data, which differ from the ground state's."}, "notes": ["The gradients are for atoms at rest. Vzz is the tensor's principal value of largest size. A coupling is the size of eQVzz/h, for the isotope's tabulated quadrupole moment Q (Stone, IAEA, INDC(NDS)-0833, 2021). A site's number counts its element's sites in the structure's order.", "Spin–orbit coupling is left out, which can move the gradients at and beside Au. In our tests it moved some heavy elements' by next to nothing, and Bi's in Bi₂Se₃ by over half.", "We haven't compared a gradient at Fr with measurement, so the known error doesn't cover it.", "The remaining notes are on the crystal's structure and ground state.", "Nearly all the compounds of Fr from which the hull is built are copies of like elements' compounds, so a missing competing phase is likelier than usual.", "The gap in r²SCAN+rVV10 is typically 20 to 30% too narrow, by our tests.", "With spin–orbit coupling a gap in r²SCAN+rVV10 is usually too narrow, so it needn't be nearer the real one than the gap without."], "values": {"sites": {"Fr": {"Vzz_1e21_V_per_m2": 19.9, "asymmetry": 0.0}, "Rb": {"Vzz_1e21_V_per_m2": 3.72, "asymmetry": 0.0, "isotope": "87Rb", "quadrupole_coupling_size_MHz": 12.0, "highest_NQR_line_MHz": 6.01}, "Au": {"Vzz_1e21_V_per_m2": -61.4, "asymmetry": 0.41, "Vzz_axis": "towards a neighbouring P", "isotope": "197Au", "quadrupole_coupling_size_MHz": 811, "highest_NQR_line_MHz": 417}, "P1": {"Vzz_1e21_V_per_m2": 1.23, "asymmetry": 0.0}, "P2": {"Vzz_1e21_V_per_m2": 0.54, "asymmetry": 0.0}}}, "structure": {"cell": {"a": 6.025, "c": 14.221}, "sites": [["Fr", "2a", 0, 0, 0], ["Rb", "2c", 0, 0.5, 0.25], ["Au", "8i", 0.2478, 0, 0.3737], ["P", "2b", 0, 0, 0.5], ["P", "2d", 0, 0.5, 0.75]], "relaxed_in": "r²SCAN+rVV10", "starting_structure": "a guess, made by putting other elements into another crystal's structure, with its cell estimated from like compounds, by learned potentials and a fit to DFT's volumes"}, "ground_state": {"method": "r²SCAN+rVV10", "program": "dft", "energy_above_hull_meV_per_atom": 16, "magnetic_order": "none"}, "notes_on_the_results": {"notes": ["By Löwdin's projections in the DFT code, Au's d orbitals hold 9.70 electrons, and dxy + dx²−y² − (dxz + dyz)/2 − dz² is +0.22, with z along the axis of Vzz. These counts move charge from anions to cations, so they compare only between sites with like neighbours, and to about 0.03 electron. A positive imbalance makes Vzz more positive, but uneven p orbitals, which aren't counted, often outweigh it.", "The gradient at Au is less sure than the known error says. Those of linear gold(I) were 11 to 38% too small, and those of square-planar gold(III) up to 1.9 mm/s off, most of all where the measured one is near zero."]}, "run_times": {"this_property": ["r²SCAN+rVV10 single point with electric field gradients (8 atoms, 147 k-points): 15 s on 4 vCPUs (Intel Xeon).", "r²SCAN+rVV10 single point (8 atoms, 147 k-points): 59 s on 4 vCPUs (Intel Xeon).", "Together these used 4.9 vCPU-minutes."]}}